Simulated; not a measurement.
{"series": "A film of a wurtzite-type crystal (0001), 8 cation planes thick, at the polar bulk's lattice, between MoO₂-ended SrMoO₃(001) electrodes", "what_changes": "the film", "about": "These values are gathered from the members' own records, and the series may have further members that aren't given here. A pair of members is compared in the methods that have both. The methods disagree on it if two put it in opposite orders, each by more than any stated margin, and it's otherwise too close to tell if one is within that margin. Signs are counted likewise. A percentage is null where the mean size is within the margin. Agreement between methods doesn't show that they're right.", "quantities": [{"quantity": "the electron barrier at the top electrode, with the polarisation pointing towards it, with HSE06's band edges, in eV", "methods_and_checks": ["Each is a shorted, periodic stack at 0 K, relaxed in r²SCAN+rVV10 in VASP from one domain, with interfaces that the learned potential PET-MAD proposed. The other methods are single points on that structure. The electrodes are strained onto the film, by amounts and in cells that can differ between members. An alloy is one ordered arrangement. A stack with an electrode of pure Fe, Co or Ni has collinear spin, and any other has no spin, even if it's magnetic. A barrier is the distance from the Fermi level to the film's band edge, extrapolated to its outermost cations along the straight line of the electrostatic potential at its middle's atoms, whose slope is the field. In a polar (001) fluorite that line is fitted with a tail from each face, which falls to 31% a plane, so its field is the one that the middle would have without the faces' distortions. The values with HSE06's edges are r²SCAN+rVV10's, moved by HSE06's shift of the edge in the film's bulk, so for one bulk their changes are r²SCAN+rVV10's own. These ideal interfaces miss our marks against measured ones, which are rough, oxidised and full of defects. Our 52 barriers with HSE06's edges are a mean of 0.6 eV (28%) off, counting three that we couldn't calculate as wholly wrong, and their changes between electrodes 0.47 eV (94%), with 71% of signs right. In GaN the Fermi level always came out too near the valence band, by up to 1.2 eV. In our own tests, HSE06 in the whole stack differed from its edges alone by a mean of 0.15 eV, and by up to 0.7 (25%). An electrode twice as thick moved two stacks' barriers by up to 0.07 eV (3%), and Quantum ESPRESSO matched VASP's PBEsol barriers to a mean of 0.01 eV (under 1%). Faces of nearly the same energy can have very different barriers, and the search can miss a lower one. Between HfO₂, Hf₀.₅Zr₀.₅O₂ and ZrO₂ on one electrode, beyond the usual shift between those films, 30% of the barriers differed by over 0.25 eV (14% of their mean), and the worst by 2.5 eV, which can reverse the change on switching. So such a difference may come from the face that was found, and not from the film or electrode."], "members": [{"member": "AlN", "note": "Its cell has 75 Å², with an electrode strained by up to 5%. It has doubts on a distorted electrode and spin. ", "HSE06's edges on r²SCAN+rVV10's line-up": 2.34}, {"member": "GaN", "note": "Its cell has 79 Å², with an electrode strained by up to 2%. It has doubts on spin and carriers that may spill into the film in r²SCAN+rVV10.", "HSE06's edges on r²SCAN+rVV10's line-up": 0.65}]}, {"quantity": "the electron barrier at the top electrode, with the polarisation pointing towards it, in eV", "methods_and_checks": ["Each is a shorted, periodic stack at 0 K, relaxed in r²SCAN+rVV10 in VASP from one domain, with interfaces that the learned potential PET-MAD proposed. The other methods are single points on that structure. The electrodes are strained onto the film, by amounts and in cells that can differ between members. An alloy is one ordered arrangement. A stack with an electrode of pure Fe, Co or Ni has collinear spin, and any other has no spin, even if it's magnetic. A barrier is the distance from the Fermi level to the film's band edge, extrapolated to its outermost cations along the straight line of the electrostatic potential at its middle's atoms, whose slope is the field. In a polar (001) fluorite that line is fitted with a tail from each face, which falls to 31% a plane, so its field is the one that the middle would have without the faces' distortions. These ideal interfaces miss our marks against measured ones, which are rough, oxidised and full of defects. Our 52 barriers with HSE06's edges are a mean of 0.6 eV (28%) off, counting three that we couldn't calculate as wholly wrong, and their changes between electrodes 0.47 eV (94%), with 71% of signs right. In GaN the Fermi level always came out too near the valence band, by up to 1.2 eV. In our own tests, HSE06 in the whole stack differed from its edges alone by a mean of 0.15 eV, and by up to 0.7 (25%). An electrode twice as thick moved two stacks' barriers by up to 0.07 eV (3%), and Quantum ESPRESSO matched VASP's PBEsol barriers to a mean of 0.01 eV (under 1%). Faces of nearly the same energy can have very different barriers, and the search can miss a lower one. Between HfO₂, Hf₀.₅Zr₀.₅O₂ and ZrO₂ on one electrode, beyond the usual shift between those films, 30% of the barriers differed by over 0.25 eV (14% of their mean), and the worst by 2.5 eV, which can reverse the change on switching. So such a difference may come from the face that was found, and not from the film or electrode."], "members": [{"member": "AlN", "note": "Its cell has 75 Å², with an electrode strained by up to 5%. It has doubts on a distorted electrode and spin. ", "r²SCAN+rVV10": 2.25, "PBEsol": 1.86, "LDA": 1.97, "RPBE": 1.93, "TASK": 3.02}, {"member": "GaN", "note": "Its cell has 79 Å², with an electrode strained by up to 2%. It has doubts on spin and carriers that may spill into the film in r²SCAN+rVV10.", "r²SCAN+rVV10": 0.28, "PBEsol": 0.11, "LDA": 0.16, "RPBE": 0.15}], "agreement": {"margin": 0.05, "all methods": {"on_each_member's_sign": {"agree": 2, "disagree": 0}, "on_each_pair's_order": {"agree": 1, "disagree": 0}}, "PBEsol against r²SCAN+rVV10": {"on_each_member's_sign": {"agree": 2, "disagree": 0}, "on_each_pair's_order": {"agree": 1, "disagree": 0}, "mean_difference": -0.28, "mean_absolute_difference_as_percent_of_the_mean_size": 22.1, "mean_absolute_difference_in_changes_between_members_as_percent_of_their_mean_size": 11.2}, "LDA against r²SCAN+rVV10": {"on_each_member's_sign": {"agree": 2, "disagree": 0}, "on_each_pair's_order": {"agree": 1, "disagree": 0}, "mean_difference": -0.2, "mean_absolute_difference_as_percent_of_the_mean_size": 15.8, "mean_absolute_difference_in_changes_between_members_as_percent_of_their_mean_size": 8.1}, "RPBE against r²SCAN+rVV10": {"on_each_member's_sign": {"agree": 2, "disagree": 0}, "on_each_pair's_order": {"agree": 1, "disagree": 0}, "mean_difference": -0.225, "mean_absolute_difference_as_percent_of_the_mean_size": 17.8, "mean_absolute_difference_in_changes_between_members_as_percent_of_their_mean_size": 9.6}}}, {"quantity": "the electron barrier at the top electrode, with the polarisation pointing away from it, with HSE06's band edges, in eV", "methods_and_checks": ["Each is a shorted, periodic stack at 0 K, relaxed in r²SCAN+rVV10 in VASP from one domain, with interfaces that the learned potential PET-MAD proposed. The other methods are single points on that structure. The electrodes are strained onto the film, by amounts and in cells that can differ between members. An alloy is one ordered arrangement. A stack with an electrode of pure Fe, Co or Ni has collinear spin, and any other has no spin, even if it's magnetic. A barrier is the distance from the Fermi level to the film's band edge, extrapolated to its outermost cations along the straight line of the electrostatic potential at its middle's atoms, whose slope is the field. In a polar (001) fluorite that line is fitted with a tail from each face, which falls to 31% a plane, so its field is the one that the middle would have without the faces' distortions. The values with HSE06's edges are r²SCAN+rVV10's, moved by HSE06's shift of the edge in the film's bulk, so for one bulk their changes are r²SCAN+rVV10's own. These ideal interfaces miss our marks against measured ones, which are rough, oxidised and full of defects. Our 52 barriers with HSE06's edges are a mean of 0.6 eV (28%) off, counting three that we couldn't calculate as wholly wrong, and their changes between electrodes 0.47 eV (94%), with 71% of signs right. In GaN the Fermi level always came out too near the valence band, by up to 1.2 eV. In our own tests, HSE06 in the whole stack differed from its edges alone by a mean of 0.15 eV, and by up to 0.7 (25%). An electrode twice as thick moved two stacks' barriers by up to 0.07 eV (3%), and Quantum ESPRESSO matched VASP's PBEsol barriers to a mean of 0.01 eV (under 1%). Faces of nearly the same energy can have very different barriers, and the search can miss a lower one. Between HfO₂, Hf₀.₅Zr₀.₅O₂ and ZrO₂ on one electrode, beyond the usual shift between those films, 30% of the barriers differed by over 0.25 eV (14% of their mean), and the worst by 2.5 eV, which can reverse the change on switching. So such a difference may come from the face that was found, and not from the film or electrode."], "members": [{"member": "AlN", "note": "Its cell has 75 Å², with an electrode strained by up to 5%. It has doubts on a distorted electrode and spin. ", "HSE06's edges on r²SCAN+rVV10's line-up": 3.68}, {"member": "GaN", "note": "Its cell has 79 Å², with an electrode strained by up to 2%. It has doubts on spin and carriers that may spill into the film in r²SCAN+rVV10.", "HSE06's edges on r²SCAN+rVV10's line-up": 1.86}]}, {"quantity": "the electron barrier at the top electrode, with the polarisation pointing away from it, in eV", "methods_and_checks": ["Each is a shorted, periodic stack at 0 K, relaxed in r²SCAN+rVV10 in VASP from one domain, with interfaces that the learned potential PET-MAD proposed. The other methods are single points on that structure. The electrodes are strained onto the film, by amounts and in cells that can differ between members. An alloy is one ordered arrangement. A stack with an electrode of pure Fe, Co or Ni has collinear spin, and any other has no spin, even if it's magnetic. A barrier is the distance from the Fermi level to the film's band edge, extrapolated to its outermost cations along the straight line of the electrostatic potential at its middle's atoms, whose slope is the field. In a polar (001) fluorite that line is fitted with a tail from each face, which falls to 31% a plane, so its field is the one that the middle would have without the faces' distortions. These ideal interfaces miss our marks against measured ones, which are rough, oxidised and full of defects. Our 52 barriers with HSE06's edges are a mean of 0.6 eV (28%) off, counting three that we couldn't calculate as wholly wrong, and their changes between electrodes 0.47 eV (94%), with 71% of signs right. In GaN the Fermi level always came out too near the valence band, by up to 1.2 eV. In our own tests, HSE06 in the whole stack differed from its edges alone by a mean of 0.15 eV, and by up to 0.7 (25%). An electrode twice as thick moved two stacks' barriers by up to 0.07 eV (3%), and Quantum ESPRESSO matched VASP's PBEsol barriers to a mean of 0.01 eV (under 1%). Faces of nearly the same energy can have very different barriers, and the search can miss a lower one. Between HfO₂, Hf₀.₅Zr₀.₅O₂ and ZrO₂ on one electrode, beyond the usual shift between those films, 30% of the barriers differed by over 0.25 eV (14% of their mean), and the worst by 2.5 eV, which can reverse the change on switching. So such a difference may come from the face that was found, and not from the film or electrode."], "members": [{"member": "AlN", "note": "Its cell has 75 Å², with an electrode strained by up to 5%. It has doubts on a distorted electrode and spin. ", "r²SCAN+rVV10": 3.59, "PBEsol": 3.05, "LDA": 3.16, "RPBE": 3.15, "TASK": 4.49}, {"member": "GaN", "note": "Its cell has 79 Å², with an electrode strained by up to 2%. It has doubts on spin and carriers that may spill into the film in r²SCAN+rVV10.", "r²SCAN+rVV10": 1.48, "PBEsol": 1.19, "LDA": 1.25, "RPBE": 1.28}], "agreement": {"margin": 0.05, "all methods": {"on_each_member's_sign": {"agree": 2, "disagree": 0}, "on_each_pair's_order": {"agree": 1, "disagree": 0}}, "PBEsol against r²SCAN+rVV10": {"on_each_member's_sign": {"agree": 2, "disagree": 0}, "on_each_pair's_order": {"agree": 1, "disagree": 0}, "mean_difference": -0.415, "mean_absolute_difference_as_percent_of_the_mean_size": 16.4, "mean_absolute_difference_in_changes_between_members_as_percent_of_their_mean_size": 11.8}, "LDA against r²SCAN+rVV10": {"on_each_member's_sign": {"agree": 2, "disagree": 0}, "on_each_pair's_order": {"agree": 1, "disagree": 0}, "mean_difference": -0.33, "mean_absolute_difference_as_percent_of_the_mean_size": 13.0, "mean_absolute_difference_in_changes_between_members_as_percent_of_their_mean_size": 9.5}, "RPBE against r²SCAN+rVV10": {"on_each_member's_sign": {"agree": 2, "disagree": 0}, "on_each_pair's_order": {"agree": 1, "disagree": 0}, "mean_difference": -0.32, "mean_absolute_difference_as_percent_of_the_mean_size": 12.6, "mean_absolute_difference_in_changes_between_members_as_percent_of_their_mean_size": 11.4}}}, {"quantity": "the upward polarisation in the film's middle, as a share of the bulk's at the same strain, after relaxing from the upward state", "methods_and_checks": ["Each is a shorted, periodic stack at 0 K, relaxed in r²SCAN+rVV10 in VASP from one domain, with interfaces that the learned potential PET-MAD proposed. The other methods are single points on that structure. The electrodes are strained onto the film, by amounts and in cells that can differ between members. An alloy is one ordered arrangement. A stack with an electrode of pure Fe, Co or Ni has collinear spin, and any other has no spin, even if it's magnetic. The barriers' changes on switching also miss our mark. Eight are a mean of 0.7 eV (130%) from measured ones, which is worse than guessing no change. SrRuO₃'s screening length on BaTiO₃ is 2.1 and 3.4 times two measured ones. An electrode twice as thick moved two stacks' changes by 0.05 eV (14 and 10%). Faces of nearly the same energy can have very different barriers, and the search can miss a lower one. Between HfO₂, Hf₀.₅Zr₀.₅O₂ and ZrO₂ on one electrode, beyond the usual shift between those films, 30% of the barriers differed by over 0.25 eV (14% of their mean), and the worst by 2.5 eV, which can reverse the change on switching. So such a difference may come from the face that was found, and not from the film or electrode."], "members": [{"member": "AlN", "note": "Its cell has 75 Å², with an electrode strained by up to 5%. It has doubts on a distorted electrode and spin. ", "r²SCAN+rVV10": 0.97}, {"member": "Al₀.₆₇Sc₀.₃₃N", "note": "Its cell has 83 Å², with an electrode strained by up to 5%. Polarised upwards: Its middle is no longer one crystal: its layers differ, or its cells side by side do, as in domains. So no barrier or polarisation is given. It has doubts on a distorted electrode. "}, {"member": "GaN", "note": "Its cell has 79 Å², with an electrode strained by up to 2%. It has doubts on spin and carriers that may spill into the film in r²SCAN+rVV10.", "r²SCAN+rVV10": 0.98}]}, {"quantity": "the top electrode's electron barrier with the polarisation pointing away from it, less that with it pointing towards it, in eV", "methods_and_checks": ["Each is a shorted, periodic stack at 0 K, relaxed in r²SCAN+rVV10 in VASP from one domain, with interfaces that the learned potential PET-MAD proposed. The other methods are single points on that structure. The electrodes are strained onto the film, by amounts and in cells that can differ between members. An alloy is one ordered arrangement. A stack with an electrode of pure Fe, Co or Ni has collinear spin, and any other has no spin, even if it's magnetic. A barrier is the distance from the Fermi level to the film's band edge, extrapolated to its outermost cations along the straight line of the electrostatic potential at its middle's atoms, whose slope is the field. In a polar (001) fluorite that line is fitted with a tail from each face, which falls to 31% a plane, so its field is the one that the middle would have without the faces' distortions. A cubic electrode on a perovskite starts from one registry in both polarities, and otherwise each polarity has its own lowest interfaces. A change in their bonding can outweigh the imperfect screening, and reverse the sign. The barriers' changes on switching also miss our mark. Eight are a mean of 0.7 eV (130%) from measured ones, which is worse than guessing no change. SrRuO₃'s screening length on BaTiO₃ is 2.1 and 3.4 times two measured ones. An electrode twice as thick moved two stacks' changes by 0.05 eV (14 and 10%). Faces of nearly the same energy can have very different barriers, and the search can miss a lower one. Between HfO₂, Hf₀.₅Zr₀.₅O₂ and ZrO₂ on one electrode, beyond the usual shift between those films, 30% of the barriers differed by over 0.25 eV (14% of their mean), and the worst by 2.5 eV, which can reverse the change on switching. So such a difference may come from the face that was found, and not from the film or electrode."], "members": [{"member": "AlN", "note": "Its cell has 75 Å², with an electrode strained by up to 5%. It has doubts on a distorted electrode and spin. ", "r²SCAN+rVV10": 1.34, "PBEsol": 1.2, "LDA": 1.2, "RPBE": 1.23, "TASK": 1.47}, {"member": "GaN", "note": "Its cell has 79 Å², with an electrode strained by up to 2%. It has doubts on spin and carriers that may spill into the film in r²SCAN+rVV10.", "r²SCAN+rVV10": 1.2, "PBEsol": 1.08, "LDA": 1.09, "RPBE": 1.13}], "agreement": {"margin": 0.05, "all methods": {"on_each_member's_sign": {"agree": 2, "disagree": 0}, "on_each_pair's_order": {"agree": 1, "disagree": 0}}, "PBEsol against r²SCAN+rVV10": {"on_each_member's_sign": {"agree": 2, "disagree": 0}, "on_each_pair's_order": {"agree": 1, "disagree": 0}, "mean_difference": -0.13, "mean_absolute_difference_as_percent_of_the_mean_size": 10.2, "mean_absolute_difference_in_changes_between_members_as_percent_of_their_mean_size": 14.3}, "LDA against r²SCAN+rVV10": {"on_each_member's_sign": {"agree": 2, "disagree": 0}, "on_each_pair's_order": {"agree": 1, "disagree": 0}, "mean_difference": -0.125, "mean_absolute_difference_as_percent_of_the_mean_size": 9.8, "mean_absolute_difference_in_changes_between_members_as_percent_of_their_mean_size": 21.4}, "RPBE against r²SCAN+rVV10": {"on_each_member's_sign": {"agree": 2, "disagree": 0}, "on_each_pair's_order": {"agree": 1, "disagree": 0}, "mean_difference": -0.09, "mean_absolute_difference_as_percent_of_the_mean_size": 7.1, "mean_absolute_difference_in_changes_between_members_as_percent_of_their_mean_size": 28.6}}}, {"quantity": "the top electrode's effective screening length, in Å", "methods_and_checks": ["Each is a shorted, periodic stack at 0 K, relaxed in r²SCAN+rVV10 in VASP from one domain, with interfaces that the learned potential PET-MAD proposed. The other methods are single points on that structure. The electrodes are strained onto the film, by amounts and in cells that can differ between members. An alloy is one ordered arrangement. A stack with an electrode of pure Fe, Co or Ni has collinear spin, and any other has no spin, even if it's magnetic. A barrier is the distance from the Fermi level to the film's band edge, extrapolated to its outermost cations along the straight line of the electrostatic potential at its middle's atoms, whose slope is the field. In a polar (001) fluorite that line is fitted with a tail from each face, which falls to 31% a plane, so its field is the one that the middle would have without the faces' distortions. The effective screening length is ε₀ times the barrier's change on switching, over the displacement field's. A cubic electrode on a perovskite starts from one registry in both polarities, and otherwise each polarity has its own lowest interfaces. A change in their bonding can outweigh the imperfect screening, and reverse the sign. The barriers' changes on switching also miss our mark. Eight are a mean of 0.7 eV (130%) from measured ones, which is worse than guessing no change. SrRuO₃'s screening length on BaTiO₃ is 2.1 and 3.4 times two measured ones. An electrode twice as thick moved two stacks' changes by 0.05 eV (14 and 10%). Faces of nearly the same energy can have very different barriers, and the search can miss a lower one. Between HfO₂, Hf₀.₅Zr₀.₅O₂ and ZrO₂ on one electrode, beyond the usual shift between those films, 30% of the barriers differed by over 0.25 eV (14% of their mean), and the worst by 2.5 eV, which can reverse the change on switching. So such a difference may come from the face that was found, and not from the film or electrode."], "members": [{"member": "AlN", "note": "Its cell has 75 Å², with an electrode strained by up to 5%. It has doubts on a distorted electrode and spin. ", "r²SCAN+rVV10": 0.046}, {"member": "GaN", "note": "Its cell has 79 Å², with an electrode strained by up to 2%. It has doubts on spin and carriers that may spill into the film in r²SCAN+rVV10.", "r²SCAN+rVV10": 0.042}]}, {"quantity": "the field along the polarisation, in MV/cm", "methods_and_checks": ["Each is a shorted, periodic stack at 0 K, relaxed in r²SCAN+rVV10 in VASP from one domain, with interfaces that the learned potential PET-MAD proposed. The other methods are single points on that structure. The electrodes are strained onto the film, by amounts and in cells that can differ between members. An alloy is one ordered arrangement. A stack with an electrode of pure Fe, Co or Ni has collinear spin, and any other has no spin, even if it's magnetic. A barrier is the distance from the Fermi level to the film's band edge, extrapolated to its outermost cations along the straight line of the electrostatic potential at its middle's atoms, whose slope is the field. In a polar (001) fluorite that line is fitted with a tail from each face, which falls to 31% a plane, so its field is the one that the middle would have without the faces' distortions. A cubic electrode on a perovskite starts from one registry in both polarities, and otherwise each polarity has its own lowest interfaces. A change in their bonding can outweigh the imperfect screening, and reverse the sign. The barriers' changes on switching also miss our mark. Eight are a mean of 0.7 eV (130%) from measured ones, which is worse than guessing no change. SrRuO₃'s screening length on BaTiO₃ is 2.1 and 3.4 times two measured ones. An electrode twice as thick moved two stacks' changes by 0.05 eV (14 and 10%). Faces of nearly the same energy can have very different barriers, and the search can miss a lower one. Between HfO₂, Hf₀.₅Zr₀.₅O₂ and ZrO₂ on one electrode, beyond the usual shift between those films, 30% of the barriers differed by over 0.25 eV (14% of their mean), and the worst by 2.5 eV, which can reverse the change on switching. So such a difference may come from the face that was found, and not from the film or electrode."], "members": [{"member": "AlN", "note": "Its cell has 75 Å², with an electrode strained by up to 5%. It has doubts on a distorted electrode and spin. ", "r²SCAN+rVV10": -7.73, "PBEsol": -6.91, "LDA": -6.91, "RPBE": -7.09, "TASK": -8.49}, {"member": "GaN", "note": "Its cell has 79 Å², with an electrode strained by up to 2%. It has doubts on spin and carriers that may spill into the film in r²SCAN+rVV10.", "r²SCAN+rVV10": -6.65, "PBEsol": -5.96, "LDA": -6.0, "RPBE": -6.22}], "agreement": {"margin": 0.3, "all methods": {"on_each_member's_sign": {"agree": 2, "disagree": 0}, "on_each_pair's_order": {"agree": 1, "disagree": 0}}, "PBEsol against r²SCAN+rVV10": {"on_each_member's_sign": {"agree": 2, "disagree": 0}, "on_each_pair's_order": {"agree": 1, "disagree": 0}, "mean_difference": 0.755, "mean_absolute_difference_as_percent_of_the_mean_size": 10.5, "mean_absolute_difference_in_changes_between_members_as_percent_of_their_mean_size": 12.0}, "LDA against r²SCAN+rVV10": {"on_each_member's_sign": {"agree": 2, "disagree": 0}, "on_each_pair's_order": {"agree": 1, "disagree": 0}, "mean_difference": 0.735, "mean_absolute_difference_as_percent_of_the_mean_size": 10.2, "mean_absolute_difference_in_changes_between_members_as_percent_of_their_mean_size": 15.7}, "RPBE against r²SCAN+rVV10": {"on_each_member's_sign": {"agree": 2, "disagree": 0}, "on_each_pair's_order": {"agree": 1, "disagree": 0}, "mean_difference": 0.535, "mean_absolute_difference_as_percent_of_the_mean_size": 7.4, "mean_absolute_difference_in_changes_between_members_as_percent_of_their_mean_size": 19.4}}}]}